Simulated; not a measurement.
{"formula": "LaPdTl", "space_group": "P-62m", "property": "phonon-limited electrical resistivity", "method": {"name": "Harmonic phonons and their coupling to the electrons by linear response in PBEsol, with spin–orbit coupling, and then the Boltzmann equation, whose result our own script scales to the converged plasma energy", "program": "dft", "known_error": "In our tests on 16 heavy metals it gave 0.6 to 1.3 times the measured resistivities, and typically 0.85 times."}, "notes": ["The mesh of phonons stands for a supercell 12 Å wide. The electrons' smearing of 0.4 eV, with which the phonons were calculated, can hide a weak charge-density wave. For the sums over the Fermi surface, the phonons and their coupling were interpolated onto a much denser mesh.", "The resistivity that is given without an axis is the inverse of the conductivity's mean over directions, the mean free path is a mean too, and the plasma energy a root mean square.", "Spin fluctuations are left out, and if they are strong here they would add to the resistivity.", "In our tests on 19 superconductors, which were without spin–orbit coupling, λ in PBEsol missed the value inferred from experiment by a factor of 1.4 on average.", "It's in PBEsol since we don't run r²SCAN's linear response with spin–orbit coupling."], "caution": "Some of these results are doubtful; see the notes after them.", "structure": {"cell": {"a": 7.977, "c": 4.021}, "sites": [["La", "3f", 0.409, 0, 0], ["Pd", "1a", 0, 0, 0], ["Pd", "2d", "1/3", "2/3", 0.5], ["Tl", "3g", 0.7428, 0, 0.5]], "relaxed_in": "r²SCAN", "starting_structure": "a measured one from the Crystallography Open Database"}, "values": {"resistivity_300K_microohm_cm": 80, "resistivity_by_axis_300K_microohm_cm": {"a": 100, "c": 56}, "resistivity_rise_300K_percent_per_K": 0.34, "resistivity_77K_microohm_cm": 17, "resistivity_of_8nm_wire_along_best_of_three_axes_300K_microohm_cm": 66, "current_weighted_mean_free_path_300K_nm": 3.2, "drude_lifetime_300K_fs": 7.4, "electronic_thermal_conductivity_by_wiedemann_franz_300K_W_per_m_K": 9.1, "plasma_energy_eV": 2.9, "plasma_energy_by_axis_eV": {"a": 2.5, "c": 3.5}, "root_mean_square_fermi_speed_1e6_m_per_s": 0.31, "states_of_both_spins_at_fermi_level_per_eV_per_atom": 0.79, "electron_phonon_coupling_lambda": 0.56, "transport_electron_phonon_coupling": 0.58, "phonon_energy_below_which_half_of_the_transport_coupling_lies_meV": 9.4, "phonon_energy_below_which_half_of_the_resistivity_at_77K_lies_meV": 8.6}, "ground_state": {"method": "r²SCAN", "program": "dft", "energy_above_hull_meV_per_atom": 0, "magnetic_order": "none"}, "notes_on_the_results": {"notes": ["The values aren't for the structure given, but for the one to which it relaxes again in PBEsol without spin–orbit coupling, where its volume is 3.5% smaller.", "The density of states is averaged over much less than 0.1 eV, and a mean over that range differs from it.", "In μΩ cm, the resistivity is 1207 times the transport coupling, λ_tr, over the square of the plasma energy in eV, times 0.99 for how fully 300 K excites the phonons, and times 0.96 for the rest: the current favours the states that scatter least, and the bands change within kT of the Fermi level. The rise with temperature and the value at 77 K are by Ziman's formula, which at 77 K lay 10 to 80% above the full Boltzmann equation in our tests.", "The wire is a square one along c, the best of three directions at right angles, whose walls scatter every electron diffusely. Wires in other directions may differ: in our two tests on cubic metals, they gave up to 7% more in NiAl, and about twice as much in ReO₃.", "The mean free path isn't scaled to the converged plasma energy, and its convergence with the mesh for the Fermi surface wasn't checked. With an eighth of the points on the mesh for the Fermi surface, the resistivity comes out within 1%, and the wire's differs by 1%. The full mesh's density of states is within 3% of the converged one. The phonons' own mesh wasn't refined. At q = (0, 0, 0.5) and q = (0.5, 0, 0.5) in the reciprocal axes of the cell that is given, where a distortion would double the primitive cell, the phonons are merely interpolated, so an instability there could be missed."]}, "run_times": {"this_property": ["PBEsol single point, 2 runs (9 atoms): 9 s (54 k-points) and 21 s (588 k-points) on 4 vCPUs (Intel Xeon).", "PBEsol relaxation (9 atoms, 225 k-points, 5 steps): 34 s on 4 vCPUs (Intel Xeon).", "PBEsol+SOC DFPT electron–phonon coupling with its ground state, Boltzmann resistivity and Eliashberg equations (9 atoms, 324 k-points, 12-point q-mesh, 6,144-point fine k- and q-mesh): 45 min on 60 vCPUs (AMD EPYC).", "Together these used 45 vCPU-hours."]}}